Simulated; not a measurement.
{"formula": "Ti2GaC", "space_group": "P6_3/mmc", "property": "orbital make-up of the electronic states", "method": {"name": "r²SCAN, with Löwdin's projections of the states", "program": "our DFT code", "known_error": "In our tests on 61 crystals, our DFT code and VASP agreed within 0.05 eV on a centre and 1 point on a share nine times in ten, but another choice of orbitals often changes a share by 10 to 60% of itself, and typically moves a centre by 0.1 eV, or by 0.3 for an early metal's d and 0.7 for a metal's p."}, "notes": ["Our DFT code projects the states on free atoms' orbitals, made orthogonal by Löwdin's method, and our own script averages over energy, so counts and shares are approximate.", "A shell's centre is the mean energy of the middle 80% of its filled states, over all its element's atoms, and its marks are the means around their 10% and 90% points. Its count includes its share of the bonds, so a formally empty shell has one too.", "Energies are from the Fermi level, and states are counted down to −17 eV. A shell may have gaps between its marks, so its centre is a mean and needn't be a level. Weight in a distant band can pull a mark far out, and the centre too.", "Densities of states are of both spins, and are converged to about 5%, except beside narrow peaks and in dips. Those at the Fermi level are averaged over about 0.1 eV, so beside a steep edge they take in its tail.", "The rest of the states lies in shells that aren't named, such as most elements' outer s, or in no orbital, as between the atoms. Most metals' empty p shells aren't projected on, so their neighbours' counts and shares take in part of that weight."], "structure": {"cell": {"a": 3.068, "c": 13.356}, "sites": [["Ti", "4f", "1/3", "2/3", 0.5855], ["Ga", "2c", "1/3", "2/3", 0.25], ["C", "2a", 0, 0, 0]], "relaxed_in": "r²SCAN", "starting_structure": "a calculated one from the Materials Project"}, "values": {"filled_shells": {"Ti 3d": {"electrons_per_atom": 2.8, "centre_eV": -2.27, "lower_mark_eV": null, "upper_mark_eV": -0.4}, "Ga 4s": {"electrons_per_atom": 1.2, "centre_eV": -5.82, "lower_mark_eV": -8.5, "upper_mark_eV": -2.5}, "Ga 4p": {"electrons_per_atom": 2.3, "centre_eV": -2.44, "lower_mark_eV": null, "upper_mark_eV": -0.8}, "C 2p": {"electrons_per_atom": 3.4, "centre_eV": -3.43, "lower_mark_eV": -4.8, "upper_mark_eV": -2.3}}, "states_at_the_fermi_level_per_eV_per_atom": 0.31, "mean_states_per_eV_per_atom_in_ranges_from_the_fermi_level": {"−1.5 to 0 eV": 0.65, "−0.3 to 0 eV": 0.37, "0 to 0.3 eV": 0.3, "0 to 1.5 eV": 0.44}, "shares_at_the_fermi_level_percent": {"Ti 3d": 84, "Ga 4p": 9, "Ga 4s": 2, "C 2p": 2, "the rest": 3}, "states_at_the_fermi_level_per_eV_per_atom_of_its_element": {"Ti 3d": 0.52, "Ga 4s": 0.025, "Ga 4p": 0.11, "C 2p": 0.023}}, "ground_state": {"method": "r²SCAN", "program": "our DFT code", "energy_above_hull_meV_per_atom": 0, "magnetic_order": "none"}, "notes_on_the_results": {"notes": ["Part of Ti 3d lies far down, among the s bands, which pull its lower mark down to −6.4 eV, so that isn't given as a value.", "Part of Ga 4p lies far down, among the s bands, which pull its lower mark down to −6.9 eV, so that isn't given as a value.", "Within 1.5 eV of the Fermi level the density of states, per eV and atom and averaged over about 0.1 eV, is highest (1.08) at −1.20 eV. It stays above half of that from −1.58 to −0.63 eV. Within 1.5 eV of the Fermi level it is lowest (0.29) at +0.20 eV."]}, "run_times": {"this_property": ["Our DFT code, r²SCAN single point with density of states (8 atoms, 507 k-points, 3,125-point k-mesh for the density of states): 14 s on 4 vCPUs (AMD EPYC)."]}}